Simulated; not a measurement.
{"formula": "Gd4GaSbS9", "space_group": "Aea2", "property": "relaxed structure and ground state", "method": {"name": "PBE", "program": "VASP 6.6.1", "in_general": "The crystal is relaxed with density functional theory in VASP, a plane-wave PAW code, using PBE, a GGA functional, with spin. DFT starts from a learned potential's guess (PET-MAD or PET-OMat) where that lies near the starting structure, and from the starting structure too where the guess goes far. A few collinear magnetic orders are tried wherever a moment survives, and the relaxation keeps the starting symmetry unless such an order lowers it. All this is at 0 K, for perfectly ordered crystals, without zero-point energy, spin–orbit coupling, a Hubbard U or long-range dispersion forces. VASP gives the energies, forces and stresses, and our own optimiser moves the atoms and the cell, with the stress corrected for the finite cutoff."}, "values": {"volume_Å3_per_atom": 22.83, "density_g_per_cm3": 5.38, "formation_energy_eV_per_atom": -1.559, "band_gap_eV": 1.45, "least_direct_gap_eV": 1.45, "magnetic_order": "antiferromagnetic", "net_spin_moment_μB_per_formula_unit": 0.0, "largest_atomic_spin_moment_μB": 6.89}, "structure": {"cell": {"a": 13.648, "b": 14.007, "c": 14.331}, "sites": [["Gd", "8b", 0.099, 0.1721, 0], ["Gd", "8b", 0.1046, 0.1098, 0.4528], ["Gd", "8b", 0.1862, 0.1651, 0.719], ["Gd", "8b", 0.1883, 0.3905, 0.4916], ["Ga", "8b", 0.0905, 0.3943, 0.228], ["Sb", "8b", 0.1134, 0.4188, 0.7659], ["S", "4a", 0, 0, 0.0054], ["S", "4a", 0, 0, 0.636], ["S", "8b", 0.0132, 0.1943, 0.8198], ["S", "8b", 0.0704, 0.2543, 0.5754], ["S", "8b", 0.0822, 0.0931, 0.2573], ["S", "8b", 0.0995, 0.4089, 0.9382], ["S", "8b", 0.189, 0.301, 0.1331], ["S", "8b", 0.198, 0.486, 0.3158], ["S", "8b", 0.2452, 0.2325, 0.3871], ["S", "8b", 0.246, 0.0582, 0.071]], "relaxed_in": "PBE", "starting_structure": "a measured one from the Crystallography Open Database", "before_relaxation": {"space_group": "Aea2", "cell": {"a": 13.573, "b": 13.896, "c": 14.098}, "sites": [["Gd", "8b", 0.101, 0.172, 0], ["Gd", "8b", 0.1039, 0.1115, 0.4466], ["Gd", "8b", 0.1817, 0.1657, 0.7164], ["Gd", "8b", 0.1859, 0.3907, 0.4893], ["Ga", "8b", 0.0923, 0.3948, 0.2267], ["Sb", "8b", 0.1127, 0.4204, 0.7597], ["S", "4a", 0, 0, 0.0077], ["S", "4a", 0, 0, 0.6365], ["S", "8b", 0.0072, 0.1948, 0.8212], ["S", "8b", 0.0677, 0.253, 0.5746], ["S", "8b", 0.0815, 0.0936, 0.2481], ["S", "8b", 0.0994, 0.41, 0.9325], ["S", "8b", 0.19, 0.3021, 0.1313], ["S", "8b", 0.1973, 0.4885, 0.314], ["S", "8b", 0.2459, 0.2342, 0.3832], ["S", "8b", 0.249, 0.0572, 0.0691]]}}, "measured": ["Measured at an unlisted temperature: a = 13.573 Å, b = 13.896 Å and c = 14.098 Å (Chen et al., Journal of the American Chemical Society, 2011; COD 4105841). The relaxed volume is 3.0% larger. In the measured cell, the relaxed fractional coordinates put every atom within 0.10 Å of its measured place."], "notes_on_the_results": {"notes": ["Relaxed Gd₄GaSbS₉: space group Aea2, 60 atoms in the primitive cell, 22.83 Å³ per atom, 5.38 g/cm³", "Neighbours: Gd1 has 7 S (6 at 2.75 to 2.90 and 1 at 3.43 Å) [2 more S at 3.86 to 3.95 Å]. Gd2 has 7 S (6 at 2.72 to 2.83 and 1 at 3.36 Å) [2 more S at 3.71 to 3.76 Å]. Gd3 has 8 S (6 at 2.75 to 2.88 and 2 at 3.36 to 3.64 Å). Gd4 has 7 S at 2.73 to 3.01 Å [1 more S at 3.88 Å]. Ga has 4 S (1 at 2.30, 2 at 2.32 and 1 at 2.34 Å) [GaS₄ tetrahedron, angles 105 to 113°]. Sb has 4 S (2 at 2.48, 1 at 2.68 and 1 at 2.83 Å) [SbS₄, all to one side, with angles of 81 to 160°]. S1 has 4 Gd (2 at 2.76 and 2 at 3.00 Å). S2 has 2 Ga at 2.34 Å (111° apart) and 4 Gd (2 at 3.36 and 2 at 3.64 Å). S3 has 1 Ga at 2.30 Å and 2 Gd at 2.80 and 2.85 Å. S4 and S9 have 4 Gd at 2.72 to 2.88 Å. S5 has 2 Sb at 2.48 and 2.68 Å and 2 Gd at 2.83 and 3.36 Å. S6 has 1 Sb at 2.48 Å and 4 Gd (3 at 2.81 to 3.01 and 1 at 3.43 Å). S7 has 1 Ga at 2.32 Å and 3 Gd (1 at 2.84, 1 at 2.90 and 1 at 2.91 Å). S8 has 1 Ga at 2.32 Å, 1 Sb at 2.83 Å and 2 Gd at 2.86 and 2.87 Å. S10 has 4 Gd (1 at 2.73, 1 at 2.75 and 2 at 2.76 Å). The shortest Gd–Sb distance is 3.75 Å, Sb–Sb 3.84 Å, Ga–Ga 3.86 Å and Gd–Ga 3.87 Å.", "Formation energy: −1.559 eV per atom, from hcp Gd (space group P6_3/mmc, antiferromagnetic in PBE, unlike the real metal), α-Ga (space group Cmce), rhombohedral Sb (space group R-3m) and orthorhombic S₈ (space group Fddd).", "Magnetism: antiferromagnetic, with no net moment. Spins are parallel out to 4.02 Å, and opposed in all of the Gd2–Gd3 pairs at 4.05 Å and in all of the Gd1–Gd4 pairs at 4.13 Å. The spins form alternating (100) layers, 1.2 to 2.8 Å apart. The pairs that S bridges at over 140° are Gd–S–Gd at 5.31 to 6.87 Å (142 to 177°), all opposed; and Gd–S–Gd at 5.48 to 6.72 Å (146 to 161°), all parallel. The moments within atomic spheres, whose radii are about 0.4 of each atom's shortest bond and so grow with it, are Gd1 ±6.89, Gd2 ±6.88, Gd3 ±6.89, Gd4 ±6.88 μB. A doubled cell would be over our limit of 80 atoms, so spins that are one cell apart were parallel in every start.", "This is the lowest state found from nine collinear starts. On the structure relaxed from parallel spins, rougher runs with fewer k-points give the states these energies in meV per Gd, by the share of pairs that are opposed: this order (none of Gd1–Gd4 at 4.02 Å, all of Gd2–Gd3 at 4.05 Å, all of Gd2–Gd4 at 4.13 Å, all of Gd1–Gd2 at 4.19 Å, all of Gd3–Gd4 at 5.31 Å, all at 5.32 Å and all of Gd1–Gd1 at 5.53 Å), −3.2; none of Gd1–Gd4 at 4.02 Å, all of Gd2–Gd3 at 4.05 Å, all of Gd2–Gd4 at 4.13 Å, half of Gd1–Gd2 at 4.19 Å, none of Gd3–Gd4 at 5.31 Å, none at 5.32 Å and all of Gd1–Gd1 at 5.53 Å, −3.2; all of Gd1–Gd4 at 4.02 Å, all of Gd2–Gd3 at 4.05 Å, all of Gd2–Gd4 at 4.13 Å, none of Gd1–Gd2 at 4.19 Å, none of Gd3–Gd4 at 5.31 Å, none at 5.32 Å and none of Gd1–Gd1 at 5.53 Å, −3.1; parallel, 0. With the full k-points, and relaxed only where that promised a gain, this state lies 3.2 meV per Gd below parallel spins. Relaxing this order promised next to no gain, so its structure is the one to which the parallel start relaxed. The list leaves out further states, from −3.0 up.", "Band gap (PBE): 1.45 eV, direct, at a point near k = (0.33, 0, 0). The conduction bands are as low at Γ, to within 0.01 eV. Here k is in the reciprocal axes of the conventional cell."]}, "run_times": {"this_calculation": ["The learned potential PET-OMat, first guess at the structure, which DFT may not use (60 atoms): 10 s on 4 vCPUs (Intel Xeon).", "VASP, PBE single point, 13 runs (60 atoms, spin-polarised): from 14 min (4 k-points, light settings) to 57 min (3×3×3 k-mesh) on 32 vCPUs, summing to 6.2 h.", "The learned potential PET-OMat, finite-difference Hessian to precondition DFT's relaxation (60 atoms): 16 s on 4 vCPUs (Intel Xeon).", "VASP, PBE relaxation (60 atoms, 4 k-points, spin-polarised, 4 steps): 3.4 h on 32 vCPUs (AMD EPYC).", "VASP, PBE single point with band energies (60 atoms, 3×3×3 k-mesh, bands at 64 k-points, spin-polarised): 6.0 h on 32 vCPUs (AMD EPYC).", "Together these used 501 vCPU-hours."]}}